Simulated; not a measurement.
{"formula": "BiAlO3", "space_group": "R3c", "property": "point defect", "of": {"defect": "Bi on Al's site"}, "method": {"name": "HSE06 supercell at one k-point, with the atoms held where r²SCAN left them after a search in PBEsol, and corrected for its size", "program": "VASP 6.6.1, with our DFT code for the band gap and the permittivities, and pydefect 0.10.1 for the correction", "known_error": "This sort of defect wasn't checked systematically, but donors' levels deeper than 0.1 eV were 0.3 eV from measured ones on average, and anion vacancies' 0.5 eV."}, "notes": ["Charges from +2 to 0 were calculated, in a supercell of 80 atoms whose images lie 10.7 Å apart. There, at one mean-value k-point, away from Γ, VASP relaxed nine defect structures with PBEsol, and then, with r²SCAN, the best at each charge that the defect held. A relaxation stops, often at its first step in the second functional, once it is predicted to gain under 4 meV more in the first or 8 meV in the second, and that gain is counted. One that runs out of steps may have up to 50 meV left. The size correction (after Kumagai and Oba) uses a static permittivity of 30 to 56 by axis.", "Only the nearest neighbours are listed, so longer bonds may be left out.", "In such a compound of Bi, HSE06's gap may be too wide as well as too narrow, and the levels' depths err with it.", "The remaining notes are on the crystal's structure and ground state.", "The measured crystal that matches it was made under high pressure, and may be only metastable at normal pressure.", "A real form can lie above another if it is made at high pressure or temperature. DFT can also misrank two forms, as r²SCAN puts rutile above anatase, and hcp Co above bcc.", "With spin–orbit coupling a gap in r²SCAN is usually too narrow, so it needn't be nearer the real one than the gap without."], "caution": "Some of these results are doubtful; see the notes after them.", "structure": {"cell": {"a": 5.373, "c": 13.358}, "sites": [["Bi", "6a", 0, 0, 0], ["Al", "6a", 0, 0, 0.2241], ["O", "18b", 0.1352, 0.3445, 0.295]], "relaxed_in": "r²SCAN", "starting_structure": "a measured one from the Crystallography Open Database"}, "values": {"host_band_gap_eV": 4.14, "stable_charges": [2, 0], "further_charges_may_be_stable": true, "transition_levels": [{"charges": "+2/0", "above_valence_band_eV": 2.22, "below_conduction_band_eV": 1.92}]}, "ground_state": {"method": "r²SCAN", "program": "our DFT code", "energy_above_hull_meV_per_atom": 53, "magnetic_order": "none"}, "notes_on_the_results": {"notes": ["VASP then ran HSE06 on three of the defect's structures and on the perfect cell, with the atoms held. Those are the states that were stable in r²SCAN or might become so, and the hybrid hasn't tested any other charge. The valence-band top is the perfect cell's highest level, moved by r²SCAN's step from its k-point to the true top, and the gap of 4.1 eV is HSE06's by our DFT code. These values leave out spin–orbit coupling, which narrows the ground state's gap by 0.43 eV.", "As the Fermi level rises through the gap, the defect's charge goes from +2 to 0. (+2/0) lies 2.22 eV above the valence-band top and 1.92 eV below the conduction-band bottom. It takes more than one electron at once (negative U), and there the charge +1 lies 0.12 eV higher. No negative state was found to be stable in the gap.", "Counting from the valence-band top, the study from r²SCAN's energies, in the same gap, has (+2/0) at 2.36 eV.", "At a charge of +2, it has 6 O at 2.04 to 2.09 Å, where Al had 6 O at 1.87 to 1.98 Å. At a charge of 0, it has 6 O at 2.19 to 2.28 Å, where Al had 6 O at 1.87 to 1.98 Å.", "No run was made at a negative charge, since the search stops where PBEsol shows no level of the defect's own for more electrons, so such a state isn't ruled out.", "The remaining notes are on the crystal's structure and ground state.", "Another structure of this formula, one built by analogy with a form of BiGaO₃, in space group Pcca, lies 7 meV per atom below the crystal.", "Without spin–orbit coupling, a wide gap in r²SCAN of an oxide of Bi is typically within about 10% of the measured edge of absorption."]}, "run_times": {"this_property": ["Our DFT code, r²SCAN single point (10 atoms, 108 k-points): 6 s on 4 vCPUs (AMD EPYC).", "Our DFT code, HSE06 single point with band energies (10 atoms, 4×4×4 k-mesh, bands at 1 k-point): 13 s on 16 vCPUs (AMD EPYC).", "Our DFT code, r²SCAN single point with band energies (10 atoms, 196 k-points, bands at 4 k-points): 8 s on 4 vCPUs (AMD EPYC).", "Our DFT code, r²SCAN DFPT Γ-point phonons, permittivity and Born charges with their ground state (10 atoms, 108 k-points, further k-points of its own for the field's response): 13 s on 16 vCPUs (AMD EPYC).", "pydefect, finite-size charge corrections, 8 runs: 2 to 3 s each on 4 vCPUs, summing to 17 s.", "Its runs, timed or not, include those on the perfect crystal, and the semilocal search for the defect's structures."]}}